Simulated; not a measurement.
{"formula": "RbNiAsCl6", "space_group": "P312", "property": "magnetic ground state among collinear orders", "method": {"name": "r²SCAN+U+rVV10 (U = 2.4 eV on Ni)", "program": "dft", "known_error": "On oxides and halides with a U in our tests, it told rightly whether a magnet has a net moment or is an antiferromagnet in 158 of 184, missed measured ordered moments by 0.3 μB on average, and gave an order to 10 of 11 that really have none. Its competing phases and elements may have used any of our builds. Put on one zero, their energies agreed within 0.13 meV per atom in nine of ten, but about one magnetic run in fifty ended in another state."}, "notes": ["The moments are spins alone, and a site's is that within a sphere whose radius is about 0.4 of its atom's shortest bond.", "In our tests on five chlorides and bromides, the gap in r²SCAN with a U was up to 1.5 eV too narrow."], "caution": "Some of these results are doubtful; see the notes after them.", "values": {"magnetic_order": "ferromagnetic", "kind_of_order_is_decided_in_this_method": false, "net_moment_μB_per_formula_unit": 2.0, "magnetisation_T": 0.092, "site_moments_μB": {"Ni": 1.69, "Cl": 0.04}}, "structure": {"cell": {"a": 6.331, "c": 7.313}, "sites": [["Rb", "1a", 0, 0, 0], ["Ni", "1d", "1/3", "2/3", 0.5], ["As", "1f", "2/3", "1/3", 0.5], ["Cl", "6l", 0.0107, 0.3706, 0.6918]], "relaxed_in": "r²SCAN+U+rVV10 (U = 2.4 eV on Ni)", "starting_structure": "a calculated one from the Alexandria database"}, "ground_state": {"method": "r²SCAN+U+rVV10", "program": "dft", "energy_above_hull_meV_per_atom": 75}, "notes_on_the_results": {"notes": ["The lowest orders that were compared lie within 1 meV per magnetic atom of each other, so in this method the crystal would order only below about 10 K, if at all, unless other pairs of spins couple more strongly.", "The magnetic order is undecided, since the lowest states are too close to rank with confidence. One of them has opposed spins and no net moment, and the values are for another.", "This is the lowest state found from five collinear starts. With the full k-points, and relaxed only where that promised a gain, the best other state, in which the share of Ni–Ni pairs that are opposed is none at 6.33 Å and all at 7.31 Å, lies within 0.1 meV per Ni of it."]}}